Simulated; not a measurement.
{"formula": "ZrRuAl5", "space_group": "P4/mmm", "property": "relaxed structure and formation energy", "method": {"name": "r²SCAN", "program": "dft", "known_error": "On alloys and other crystals with few anions or none in our tests, it missed measured formation enthalpies by 0.05 eV per atom and volumes by 1.5% on average. Its competing phases and elements may have used any of our builds. Put on one zero, their energies agreed within 0.13 meV per atom in nine of ten, but about one magnetic run in fifty ended in another state."}, "notes": ["A learned potential took the relaxation's first steps, and DFT finished it. No distortion of lower symmetry was looked for, except any that an order of spins or orbitals brings, so the crystal may be unstable against one.", "The hull is built from a list of measured and predicted phases of these elements, in the same method. Most of those were relaxed by a learned potential and then loosely by DFT, which in a few left the potential's cell as it was.", "In our tests the cohesive energies of 22 transition metals missed by 0.4 eV per atom on average, and a compound carries its elements' errors in proportion.", "The states at the Fermi level are averaged over about 0.1 eV.", "A label such as Al1 counts that element's sites, in the structure's order.", "The formation energy is relative to ω-Zr (lower in r²SCAN than its usual form), hcp Ru and fcc Al.", "Our list of phases has no other structure of this formula, so none was compared."], "values": {"formation_energy_eV_per_atom": -0.588, "energy_above_hull_meV_per_atom": 41, "cohesive_energy_eV_per_atom": 4.87, "band_gap_eV": 0.0, "states_at_fermi_level_per_eV_per_atom": 0.33, "unenhanced_sommerfeld_coefficient_mJ_per_K2_per_mol_of_atoms": 0.79, "density_g_per_cm3": 4.59, "volume_Å3_per_atom": 16.91, "magnetic_order": "none", "dimensions_of_bonding": 3, "is_polar": false, "nearest_neighbours_Å": {"Ru–Al": 2.48, "Al–Al": 2.7, "Zr–Al": 2.93}, "neighbours": {"Zr": "12 Al (8 at 2.93 and 4 at 2.95 Å) and 2 Ru at 3.40 Å", "Ru": "8 Al at 2.48 Å and 2 Zr at 3.40 Å", "Al1": "8 Al at 2.93 Å and 4 Zr at 2.95 Å [cuboctahedron]", "Al2": "2 Ru at 2.48 Å, 7 Al (1 at 2.70, 2 at 2.93 and 4 at 2.95 Å) and 2 Zr at 2.93 Å"}, "lowest_mixture_of_other_formulas": [{"formula": "ZrAl3", "space_group": "I4/mmm", "share_of_atoms": 0.571, "formation_energy_eV_per_atom": -0.525, "structure_is_from": "the Materials Project"}, {"formula": "RuAl2", "space_group": "Fddd", "share_of_atoms": 0.429, "formation_energy_eV_per_atom": -0.769, "structure_is_from": "the Materials Project"}], "energy_above_that_mixture_meV_per_atom": 41}, "structure": {"cell": {"a": 4.173, "c": 6.799}, "sites": [["Zr", "1a", 0, 0, 0], ["Ru", "1b", 0, 0, 0.5], ["Al", "1c", 0.5, 0.5, 0], ["Al", "4i", 0, 0.5, 0.3017]], "relaxed_in": "r²SCAN", "before_relaxation": {"source": "a calculated one from the Alexandria database", "space_group": "P4/mmm", "cell": {"a": 4.192, "c": 6.841}, "sites": [["Zr", "1a", 0, 0, 0], ["Ru", "1b", 0, 0, 0.5], ["Al", "1c", 0.5, 0.5, 0], ["Al", "4i", 0, 0.5, 0.3018]]}}, "notes_on_the_results": {"notes": ["No lower state came from starting with parallel or opposed spins."]}, "run_times": {"relaxation_and_ground_state": ["The learned potential PET-MAD, first guess at the structure, which DFT may not use (7 atoms): 14 s on 4 vCPUs (AMD EPYC).", "r²SCAN single point, 10 runs: from 6 s (7 atoms, 294 k-points, light settings) to 19 s (14 atoms, 144 k-points, spin-polarised, light settings) on 4 vCPUs (AMD EPYC), summing to 1.9 min.", "r²SCAN relaxation (7 atoms, 384 k-points, 4 steps): 9 s on 4 vCPUs (AMD EPYC).", "r²SCAN relaxation (7 atoms, 720 k-points, 5 steps): 6 s on 16 vCPUs (AMD EPYC).", "r²SCAN single point with band energies (7 atoms, 384 k-points, bands at 186 k-points): 11 s on 4 vCPUs (AMD EPYC).", "Together these used 12 vCPU-minutes."]}}